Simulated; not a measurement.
{"formula": "CdP2", "space_group": "Pna2_1", "property": "point defect", "of": {"defect": "Si on P's site", "site": ["P", "4a", 0.12, 0.4409, 0.3456]}, "method": {"name": "r²SCAN supercell at one k-point, searched from several starting structures in PBEsol, corrected for its size, and set against HSE06's band edges", "program": "VASP 6.6.1, with our DFT code for the band edges and the permittivity, and pydefect 0.10.1 for the correction", "known_error": "Twenty-four acceptors' levels were 0.26 eV from measured ones on average, and mostly too deep; formation energies were 0.5 eV off for Schottky and Frenkel pairs, nearly all in halides, and a like calculation of neutral oxygen vacancies was 0.8 eV off."}, "notes": ["Charges from +1 to −1 were calculated, in a supercell of 48 atoms whose images lie 10.9 Å apart. There, at one mean-value k-point, away from Γ, VASP relaxed nine defect structures with PBEsol, and then, with r²SCAN, the best at each charge that the defect held. A relaxation stops, often at its first step in the second functional, once it is predicted to gain under 4 meV more in the first or 8 meV in the second, and that gain is counted. One that runs out of steps may have up to 50 meV left. The size correction (after Kumagai and Oba) uses a static permittivity of 10.4 to 11.0 by axis. Of two sites it is on the one that is lowest at a charge of −1, by 0.09 eV in PBEsol. Its other charges were started only there, and on another site its levels may differ.", "The remaining notes are on the crystal's structure and ground state.", "The gap in r²SCAN is typically 20 to 30% too narrow, by our tests."], "caution": "Some of these results are doubtful; see the notes after them.", "values": {"host_band_gap_eV": 2.11, "stable_charges": [1, 0, -1], "transition_levels": [{"charges": "+1/0", "above_valence_band_eV": 0.07, "below_conduction_band_eV": 2.05}, {"charges": "0/-1", "above_valence_band_eV": 0.67, "below_conduction_band_eV": 1.44}], "formation_energy_with_fermi_level_at_valence_band_top_eV": {"+1": 1.49, "0": 1.56, "-1": 2.23}, "formation_energy_with_fermi_level_in_mid_gap_eV": 1.17, "growth_for_these_energies": {"favours_the_defect": "most", "chemical_potentials_from_elements_at_0_K_eV": {"Si": -0.55, "P": -0.27}, "in_equilibrium_with": ["solid Cd₃P₂ from the Materials Project", "solid CdSiP₂ from the Materials Project"]}, "unpaired_electrons": {"+1": 0, "0": 1, "-1": 0}, "capture_of_a_carrier": {"charge_before": 0, "captures": "electron", "zero_phonon_line_eV": 1.44, "relaxation_energy_eV": 0.15, "mean_phonon_energy_meV": 31, "huang_rhys_factor": 5.0, "classical_barrier_to_nonradiative_capture_eV": 2.73, "emission_peak_if_radiative_eV": 1.29, "emission_width_at_300_K_eV": 0.22}}, "structure": {"cell": {"a": 9.931, "b": 5.434, "c": 5.202}, "sites": [["Cd", "4a", 0.1522, 0.1009, 0], ["P", "4a", 0.0065, 0.726, 0.1489], ["P", "4a", 0.12, 0.4409, 0.3456]], "relaxed_in": "r²SCAN", "starting_structure": "a measured one from the Crystallography Open Database"}, "ground_state": {"method": "r²SCAN", "program": "our DFT code", "energy_above_hull_meV_per_atom": 0, "magnetic_order": "none"}, "notes_on_the_results": {"notes": ["Aligned by the mean electrostatic potential, HSE06's valence-band top lies 0.28 eV below r²SCAN's, and its conduction-band bottom 0.20 eV above r²SCAN's, whose gap is 1.64 eV with the supercell's settings. Unless it is said below, a deep level stays put while those edges move, so its depth changes by that edge's shift.", "At a charge of −1, it has 2 P at 2.24 Å and 2 Cd at 2.51 to 2.54 Å, where P had 2 P at 2.17 to 2.21 Å and 2 Cd at 2.55 to 2.60 Å. At a charge of 0, with one unpaired electron, it has 2 P at 2.23 Å and 2 Cd at 2.61 Å, where P had 2 P at 2.17 to 2.21 Å and 2 Cd at 2.55 to 2.60 Å. At a charge of +1, it has 3 P at 2.19 to 2.60 Å and 1 Cd at 2.61 Å, where P had 2 P at 2.17 to 2.21 Å and 2 Cd at 2.55 to 2.60 Å, and lies 1.0 Å off the site.", "At a charge of 0 the defect can capture an electron from the conduction-band bottom, which frees 1.44 eV. The atoms then move, by 2.1 amu^½ Å in mass-weighted distance, and give 0.15 eV to phonons, so the emission peaks at 1.29 eV. Of that relaxation, 0.03 eV is the correction for the cell's size, mostly for the ions' polarisation beyond it. The motion and its forces are only those within the cell. By the forces that set off that motion, the phonons' mean energy is 31 meV, and so the Huang–Rhys factor is 5.0. That makes the band 0.16 eV wide at half its height in the cold, and 0.22 eV at 300 K. The two states' parabolas cross 2.7 eV up, which is the classical barrier to capture without light. Any error in HSE06's gap passes into these energies. Stiff modes rule the phonons' mean energy, so the Huang–Rhys factor is a lower bound. In our tests in GaN, this method's emission peaks were 0.15 to 0.9 eV too low.", "The level (+1/0) lies inside r²SCAN's own valence band, and would leave the gap if it moved with that edge to HSE06's. The level (+1/0) lies so near the valence-band top that the charge +1 may not be stable. Only the nearest neighbours are listed, so longer bonds may be left out.", "Another form of this crystal is 1 meV per atom lower, so this one may be unstable to a distortion that this supercell can't hold."]}, "run_times": {"this_property": ["Our DFT code, r²SCAN single point (12 atoms, 36 k-points): 11 s on 4 vCPUs (AMD EPYC).", "Our DFT code, HSE06 single point with band energies (12 atoms, 54 k-points, bands at 8 k-points): 2.1 min on 16 vCPUs (AMD EPYC).", "Our DFT code, r²SCAN single point with band energies (12 atoms, 64 k-points, bands at 4 k-points): 14 s on 4 vCPUs (AMD EPYC).", "Our DFT code, r²SCAN DFPT Γ-point phonons, permittivity and Born charges with their ground state (12 atoms, 75 k-points, 75-point k-mesh for the density and further k-points of its own for the field's response): 48 s on 16 vCPUs (AMD EPYC).", "pydefect, finite-size charge corrections, 10 runs: 2 s each on 4 vCPUs (AMD EPYC), summing to 20 s.", "Its runs, timed or not, include those on the perfect crystal, and any on an element, but not those behind its hull of competing phases."]}}